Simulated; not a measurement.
{"formula": "NiRhO2", "space_group": "Pmmm", "property": "Bader charges", "method": {"name": "r²SCAN+U (U = 2.4 eV on Ni), with Bader's analysis of the density", "program": "our DFT code", "known_error": "In our tests on over 100 crystals, our DFT code's and VASP's mean charges of an element differed by 0.01 e in the median, and by about 0.3 e at most, in perchlorates, where our DFT code's match a calculation with all the electrons."}, "notes": ["A Bader charge is not an oxidation state: in a salt it's usually smaller, and in an alloy it also counts how the atoms share the space.", "Our own script averages the atoms' charges, and gives any maximum of the density on a bond between two like atoms of a non-metal or metalloid to those atoms.", "Electrons between the atoms, as in an electride, count as an atom's unless the density has a maximum there."], "caution": "The crystal's structure or ground state is in some doubt; see the notes after the results.", "structure": {"cell": {"a": 2.708, "b": 3.086, "c": 5.158}, "sites": [["Ni", "1a", 0, 0, 0], ["Rh", "1h", 0.5, 0.5, 0.5], ["O", "2s", 0.5, 0, 0.2461]], "relaxed_in": "r²SCAN+U (U = 2.4 eV on Ni)", "starting_structure": "a calculated one from the Alexandria database"}, "values": {"mean_charges_e": {"Ni": 1.04, "Rh": 0.96, "O": -1.0}, "mean_basin_volumes_Å3": {"Ni": 10.5, "Rh": 13.9, "O": 9.3}}, "ground_state": {"method": "r²SCAN+U", "program": "our DFT code", "energy_above_hull_meV_per_atom": 176, "magnetic_order": "none"}, "notes_on_the_results": {"notes": ["The remaining notes are on the crystal's structure and ground state.", "Another structure of this formula, one from Alexandria in space group R-3m, lies 42 meV per atom below the crystal.", "The crystal comes out as a metal with its U, which suits insulators: a U favours moments, and an order of charges or orbitals that would open a gap can be missed."]}, "run_times": {"this_property": ["Our DFT code, r²SCAN+U single point with Bader charges (4 atoms, 4,992 k-points): 51 s on 4 vCPUs (AMD EPYC)."]}}